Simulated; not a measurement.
{"formula": "BeSnP2", "space_group": "I-42d", "property": "point defect", "of": {"defect": "P vacancy"}, "method": {"name": "HSE06 supercell at one k-point, with the atoms held where r²SCAN left them after a search in PBEsol, and corrected for its size", "program": "VASP 6.6.1, with our DFT code for the band gap and the permittivities, and pydefect 0.10.1 for the correction", "known_error": "Seven anion vacancies' levels were 0.5 eV from measured ones on average."}, "notes": ["Charges from +3 to −1 were calculated, in a supercell of 48 atoms whose images lie 10.1 Å apart. There, at one mean-value k-point, away from Γ, VASP relaxed twelve defect structures with PBEsol, and then, with r²SCAN, the best at each charge that the defect held. A relaxation stops, often at its first step in the second functional, once it is predicted to gain under 4 meV more in the first or 8 meV in the second, and that gain is counted. One that runs out of steps may have up to 50 meV left. The size correction (after Kumagai and Oba) uses a static permittivity of 11.7 to 11.8 by axis.", "The remaining notes are on the crystal's structure and ground state.", "The gap in r²SCAN is typically 20 to 30% too narrow, by our tests."], "structure": {"cell": {"a": 5.408, "c": 10.874}, "sites": [["Be", "4a", 0, 0, 0], ["Sn", "4b", 0, 0, 0.5], ["P", "8d", 0.1986, 0.25, 0.125]], "relaxed_in": "r²SCAN", "starting_structure": "a calculated one from the Materials Project"}, "values": {"host_band_gap_eV": 1.64, "stable_charges": [1, 0, -1], "transition_levels": [{"charges": "+1/0", "above_valence_band_eV": 0.75, "below_conduction_band_eV": 0.89}, {"charges": "0/-1", "above_valence_band_eV": 1.19, "below_conduction_band_eV": 0.45}]}, "ground_state": {"method": "r²SCAN", "program": "our DFT code", "energy_above_hull_meV_per_atom": 5, "magnetic_order": "none"}, "notes_on_the_results": {"notes": ["VASP then ran HSE06 on three of the defect's structures and on the perfect cell, with the atoms held. Those are the states that were stable in r²SCAN or might become so, and the hybrid hasn't tested any other charge. The valence-band top is the perfect cell's highest level, moved by r²SCAN's step from its k-point to the true top, and the gap of 1.6 eV is HSE06's by our DFT code. These values leave out spin–orbit coupling, which narrows the ground state's gap by 0.03 eV.", "As the Fermi level rises through the gap, the defect's charge goes from +1 to 0, then −1. (+1/0) lies 0.75 eV above the valence-band top and 0.89 eV below the conduction-band bottom. (0/−1) lies 1.19 eV above the valence-band top and 0.45 eV below the conduction-band bottom.", "Counting from the valence-band top, the study from r²SCAN's energies, in the same gap, has (+1/0) at 0.67 eV; (0/−1) at 1.17 eV.", "At a charge of +1, its 2 nearest Be (at first 2.20 Å away) move about 0.45 Å outwards, and its 2 nearest Sn (at first 2.52 Å away) move about 0.25 Å inwards. At a charge of 0, with one unpaired electron and 52% of the atoms' spin on two Sn, its 2 nearest Be (at first 2.20 Å away) move about 0.4 Å outwards, and its 2 nearest Sn (at first 2.52 Å away) move about 0.3 Å inwards. At a charge of −1, its 2 nearest Be (at first 2.20 Å away) move about 0.35 Å outwards, and its 2 nearest Sn (at first 2.52 Å away) move about 0.35 Å inwards."]}, "run_times": {"this_property": ["Our DFT code, r²SCAN single point (8 atoms, 75 k-points): 6 s on 4 vCPUs (Intel Xeon Platinum 8488C).", "Our DFT code, HSE06 single point with band energies (8 atoms, 5×5×5 k-mesh, bands at 3 k-points): 62 s on 16 vCPUs (AMD EPYC).", "Our DFT code, r²SCAN single point with band energies (8 atoms, 147 k-points, bands at 4 k-points): 7 s on 4 vCPUs (AMD EPYC).", "Our DFT code, r²SCAN DFPT Γ-point phonons, permittivity and Born charges with their ground state (8 atoms, 147 k-points, 8×8×8 k-mesh for the density and further k-points of its own for the field's response): 29 s on 16 vCPUs (AMD EPYC).", "pydefect, finite-size charge corrections, 13 runs: 2 to 4 s each on 4 vCPUs, summing to 30 s.", "Its runs, timed or not, include those on the perfect crystal, and the semilocal search for the defect's structures."]}}